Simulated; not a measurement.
{"formula": "Y5IrIn4", "space_group": "P4/mmm", "property": "magnetic ground state among collinear orders", "method": {"name": "r²SCAN", "program": "dft", "known_error": "On metals with no moment on V to Ni or in an f shell in our tests, it told rightly whether a magnet has a net moment or is an antiferromagnet in 4 of 7, gave moments to 7 of 18 that have no magnetic order, and made weak magnets' moments several times too large. Its competing phases and elements may have used any of our builds. Put on one zero, their energies agreed within 0.13 meV per atom in nine of ten, but about one magnetic run in fifty ended in another state."}, "notes": ["The moments are spins alone, and a site's is that within a sphere whose radius is about 0.4 of its atom's shortest bond.", "A label such as Y1 counts that element's sites, in the structure's order.", "The values with spin–orbit coupling rest on a further run, with no atom moved and the spins started along c. All the others leave it out.", "The polarisation is averaged over about 0.1 eV."], "caution": "Some of these results are doubtful; see the notes after them.", "values": {"magnetic_order": "ferrimagnetic", "kind_of_order_is_decided_in_this_method": false, "net_moment_μB_per_formula_unit": 0.22, "magnetisation_T": 0.01, "site_moments_μB": {"Y1": -0.2, "Y2": 0.19}, "spin_polarisation_at_fermi_level_percent": 4, "with_spin_orbit": {"sizes_of_spin_moments_μB": {"Y": {"from": 0.01, "to": 0.2}}, "net_spin_moment_μB_per_formula_unit": 0.22}, "without_it_on_the_same_k_points": {"sizes_of_spin_moments_μB": {"Y": {"from": 0.01, "to": 0.2}}, "net_spin_moment_μB_per_formula_unit": 0.22}, "list_of_orders": [{"order": "the ground state's order (spins opposed in none of the Y1–Y1 pairs at 3.46 Å and all of the Y1–Y2 pairs at 4.39 Å)", "energy_meV_per_magnetic_atom": -2.6}, {"order": "parallel spins", "energy_meV_per_magnetic_atom": 0}, {"order": "another order", "energy_meV_per_magnetic_atom": 0.5}]}, "structure": {"cell": {"a": 3.463, "c": 21.005}, "sites": [["Y", "1a", 0, 0, 0], ["Y", "2g", 0, 0, 0.209], ["Y", "2g", 0, 0, 0.4208], ["Ir", "1d", 0.5, 0.5, 0.5], ["In", "2h", 0.5, 0.5, 0.1043], ["In", "2h", 0.5, 0.5, 0.3117]], "relaxed_in": "r²SCAN", "starting_structure": "a calculated one from the Alexandria database"}, "ground_state": {"method": "r²SCAN", "program": "dft", "energy_above_hull_meV_per_atom": 34}, "notes_on_the_results": {"notes": ["By their coarse meshes of k-points, the list's energies can be several meV off.", "The magnetic order is undecided, since the lowest states are too close to rank with confidence. One of them has a net moment of 0.7 μB per formula unit, and the values are for another. Spins are parallel out to 3.46 Å, and opposed in all of the Y1–Y2 pairs at 4.39 Å and in none of the Y1–Y1 pairs at 4.90 Å. DFT often gives a metal weak moments that the real one lacks, so this one's may not be real.", "No state is clearly lower than this one, of those found from 15 collinear starts. The list's distances and energies, per magnetic atom, are from rougher runs with fewer k-points, on the structure relaxed from parallel spins. With the full k-points, and relaxed only where that promised a gain, this state lies 2.5 meV per magnetic atom below parallel spins. Relaxing this order promised next to no gain, so its structure is the one to which the parallel start relaxed. The list leaves out further states, from +0.7 up. The atoms that count as magnetic here are 3/5 of the Y."]}}